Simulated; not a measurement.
{"formula": "AgGaO2", "space_group": "P6_3/mmc", "property": "spin–orbit splittings at the band edges", "method": {"name": "r²SCAN with spin–orbit coupling", "program": "dft", "known_error": "In our tests on 11 semiconductors with no atom heavier than tellurium, r²SCAN's split-off energies were typically 5% under the measured ones (in Carrier and Wei, arXiv:cond-mat/0403409), while its gaps are usually too narrow, and its spin splittings have had only one test against measurement (Sakano et al., arXiv:1205.3005)."}, "notes": ["The bands, and so the gap, were made self-consistent with spin–orbit coupling, with no atom moved.", "The crystal has an inversion, which with time reversal keeps every level twofold, so no band's spins are split.", "The remaining notes are on the crystal's structure and ground state.", "r²SCAN puts Cu's and Ag's filled d levels too high, so such a compound's gap is typically 0.8 to 1.5 eV too narrow, and can close."], "values": {"r²SCAN_gap_without_the_coupling_eV": 1.13, "r²SCAN_gap_with_the_coupling_eV": 1.13, "valence_top_at": "M", "conduction_bottom_at": "Γ", "valence_spin_splitting_meV": 0, "valence_spin_splitting_coefficient_α_eV_Å": 0, "conduction_spin_splitting_meV": 0, "conduction_spin_splitting_coefficient_α_eV_Å": 0}, "measured": ["Measured on AgGaO2 (β, cristobalite type): band gap 2.18 eV.", "Measured on AgGaO2 (α, delafossite, R-3m): band gap 2.38 eV.", "Measured on AgGaO2 (3-layer polytype, R-3m): band gap 2.5 eV (powder, diffuse reflectance)."], "structure": {"cell": {"a": 2.984, "c": 12.418}, "sites": [["Ag", "2c", "1/3", "2/3", 0.25], ["Ga", "2a", 0, 0, 0], ["O", "4f", "1/3", "2/3", 0.0808]], "relaxed_in": "r²SCAN", "starting_structure": "a calculated one from the Open Quantum Materials Database"}, "ground_state": {"method": "r²SCAN", "program": "dft", "energy_above_hull_meV_per_atom": 0, "magnetic_order": "none"}, "notes_on_the_results": {"notes": ["Without the coupling, neither edge is a threefold level that lies clear of the other bands, so no split-off energy is given."]}, "run_times": {"this_property": ["r²SCAN+SOC single point with band energies (8 atoms, 128 k-points, with a search for the band edges over many further k-points): 5 s on 16 vCPUs (Intel Xeon)."]}}